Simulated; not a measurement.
{"material": "amorphous SiO₂/largely crystalline HfO₂ with an oxide layer of 50% Al and 50% Dy, at 3.6×10¹⁴ cations/cm²", "family": "thinner and thicker dipole layers between amorphous silica and largely crystalline hafnia", "design": {"dopant": "Al", "codopant": "Dy", "share": 50, "cations": 4}, "added_cations_1e14_per_cm2": {"Al": 1.81, "Dy": 1.81}, "method": "Learned potentials made this structure. NEP89 quenched the two films, and PET-MAD relaxed them, and then, with every mass set to 25 u, melted the middle of the stack at 5000 K, held it at 3200 K for 4.5 ps, cooled it to 1400 K in 9 ps and then to 100 K, and relaxed it. r²SCAN in our DFT code at 500 eV (PAW, Γ point, dipole correction) then relaxed it for up to 12 steps, towards 0.12 eV/Å. Atoms tagged 0 stayed where the potentials put them, and those tagged 2 moved as one body. The undoped stacks' and crystalline oxides' values were calculated beforehand in our DFT code, with the same PAW files. A threshold shift is the vacuum step of a blank, which is the same stack with a layer of HfO₂, less this stack's. The learned potential is poor for open 4f shells, so it melted Y in place of Dy, and only the DFT relaxation tells the two apart. There Dy is trivalent, with its 4f electrons held in the core, so their levels are left out of the gap. The blank's layer has as many cations as this one. What HSE06 adds to the blank is taken from a blank with eight. No cell was tested for whether bonds still join the silica to the hafnia.", "check_against_measurements": "At this dose the method failed its check. With La, Al and Y, mean shifts from the blank were 0.165 V off, where predicting no shift gives 0.166, though the three came out in the measured order. From the stack with no layer, which wasn't the check's zero, they were 0.05 V off. The measured values were interpolated or scaled from other doses, and the other elements and quantities are unchecked at this one. Measured with Al alone, in other stacks: +40 mV for each 10¹⁴/cm² (Suarez-Segovia et al., IEEE Electron Device Letters), and +0.12 V for 0.56 nm of its oxide (Zheng et al., IEEE Transactions on Electron Devices, 2022). Measured with Dy alone, in other stacks: about −0.25 V from a 1 nm cap, of which an unknown share reached the interface (Van Elshocht et al., Journal of Vacuum Science and Technology B 27, 209, 2009).", "limits": "There is no silicon channel, gate metal or fixed charge, and the layer was put at the interface by hand. The potentials have no explicit long-range electrostatics. PET-MAD's energies favour large dipoles more than r²SCAN's do, so it probably exaggerates differences between layers. The slab's free faces can set its gap. The melt's height is fixed by an assumed volume for each oxide, which the added thickness mostly repeats.", "note": "This is one small glass. Its step scatters from glass to glass by 0.6 to 1.2 V, depending on the layer, so only the mean of many is a prediction. A state's shares are as our DFT code divides it among the atoms, and another division would give other shares.", "caution": "Some of these results are doubtful; see the notes after them.", "zero_of_the_shifts": "The blank only adds HfO₂ to HfO₂, which should shift nothing, yet its vacuum step lies 0.21 ± 0.05 V from that of the stack with no layer, for an unknown cause. So the zero of these shifts is unsure by about that much, and those from the blank were mostly more negative than the measured ones. This layer's mean shift is negative from the blank and positive from the stack with no layer, so the calculation doesn't show which way it moves a threshold.", "threshold_shift_of_all_cells_V": {"mean": -0.112, "standard_error": 0.088, "cells": 124, "mean_from_the_stack_with_no_layer": 0.103}, "r2SCAN": {"vacuum_step_hafnia_less_silica_eV": -1.611, "slab_gap_eV": 3.961, "highest_filled_state_shares": {"Si": 0.0, "O": 0.95, "Hf": 0.02, "Dy": 0.02, "Al": 0.01}, "lowest_empty_state_shares": {"Si": 0.0, "O": 0.4, "Hf": 0.6, "Dy": 0.0, "Al": 0.0}, "threshold_shift_V": 0.025, "largest_force_left_eV_per_angstrom": 0.044, "dopants": {"Al": {"effective_coordination_number": 3.93, "oxygen_bond_angstrom": 1.762, "share_of_its_oxygens_on_Si": 0.25, "share_of_its_oxygens_on_Hf": 0.75}, "Dy": {"effective_coordination_number": 3.76, "oxygen_bond_angstrom": 2.129, "share_of_its_oxygens_on_Si": 0.38, "share_of_its_oxygens_on_Hf": 0.5}}, "Si_O_Si_bridges": 45, "oxygens_on_one_Si": 6, "O_O_bonds": 0}, "structure_from_the_learned_potentials": {"cell_angstrom": [10.5, 10.5, 28.0], "elements": "Si Si Si Si O Si O O O O O O O O Si O Si O O O O Si Si O Si O Si Si O Si O Si O O Si O O Si Si O Si O O O Si O Si O O O O O O O O Si O O O Si O O O O O O Si O O O Si O O O O Hf Hf Hf O O Hf O Hf O Hf O O Hf O O Hf Hf O O Hf Hf O O Hf Hf O O O O Hf O O Hf O Hf O O Hf O O O O O O O Hf O O O O Hf Hf O O O O O Hf Hf O O O O O O O O Hf Hf Dy O O O O O Al Al O Dy", "tags": "1011010101001010100110011001000000101001000111001101111100101101010111101222222221111221111221211111112211122121212122121112112122111222121222221111111111", "positions_angstrom": [[8.252, 0.094, 11.314], [0.029, 0.477, 6.39], [5.348, 1.114, 11.147], [1.339, 1.088, 10.011], [0.359, 4.674, 5.751], [9.657, 2.72, 11.281], [9.82, 3.483, 7.773], [9.835, 3.627, 12.64], [0.684, 6.24, 7.961], [8.48, 9.14, 12.028], [0.181, 1.954, 5.739], [3.672, 9.9, 8.042], [9.919, 7.576, 10.208], [10.15, 7.222, 5.762], [4.506, 3.88, 9.716], [7.643, 7.976, 5.84], [10.288, 6.22, 9.341], [6.54, 6.491, 7.638], [8.519, 3.264, 5.47], [5.124, 0.151, 9.884], [2.41, 0.739, 11.116], [5.299, 6.483, 8.65], [2.772, 0.63, 7.441], [6.521, 2.045, 13.976], [9.306, 7.635, 11.742], [7.267, 3.893, 7.692], [9.726, 9.904, 8.911], [2.037, 5.18, 11.269], [4.418, 3.445, 8.141], [9.18, 8.419, 6.266], [9.658, 9.838, 5.591], [4.358, 3.107, 6.571], [4.987, 6.878, 5.559], [2.139, 1.494, 8.669], [0.463, 4.251, 13.695], [1.559, 10.446, 6.599], [6.822, 0.711, 11.628], [0.732, 6.16, 6.331], [6.57, 6.749, 6.05], [5.356, 8.033, 9.152], [3.713, 6.039, 6.222], [9.44, 8.628, 7.886], [3.912, 6.239, 7.826], [5.198, 2.707, 10.68], [4.38, 9.312, 9.37], [2.623, 6.624, 11.643], [8.556, 4.02, 8.647], [9.779, 0.637, 7.835], [9.254, 1.24, 11.822], [2.782, 9.151, 12.845], [2.232, 6.563, 5.829], [2.367, 5.604, 16.812], [5.396, 5.273, 9.748], [10.481, 7.613, 12.805], [8.586, 3.282, 10.138], [2.886, 0.244, 12.568], [7.074, 5.351, 5.399], [8.817, 5.601, 8.97], [8.086, 6.652, 12.081], [9.993, 3.36, 6.162], [0.668, 5.321, 10.387], [0.52, 2.406, 10.458], [3.708, 4.437, 5.874], [0.536, 10.162, 9.813], [3.584, 1.677, 6.482], [1.738, 4.452, 12.694], [7.146, 3.866, 6.068], [3.096, 4.262, 10.42], [3.355, 8.739, 10.451], [8.395, 10.216, 9.756], [3.46, 7.984, 11.904], [5.812, 2.971, 5.837], [0.408, 2.727, 18.026], [0.684, 6.695, 22.548], [7.688, 6.694, 22.541], [4.187, 0.076, 21.07], [5.936, 2.74, 22.171], [7.687, 0.078, 21.072], [5.936, 4.211, 20.778], [9.439, 6.739, 20.585], [9.436, 2.74, 22.177], [6.586, 8.501, 17.53], [2.286, 1.452, 18.42], [6.65, 9.691, 14.607], [0.537, 9.406, 17.026], [5.938, 6.738, 20.585], [9.437, 4.211, 20.787], [4.174, 4.5, 16.867], [1.908, 0.517, 16.673], [4.115, 5.44, 18.932], [7.823, 9.333, 16.294], [7.687, 5.326, 21.068], [7.683, 3.888, 22.598], [0.743, 5.451, 18.92], [0.687, 5.328, 21.073], [7.405, 4.501, 17.158], [2.751, 3.013, 17.21], [6.708, 0.693, 16.622], [0.742, 4.328, 16.842], [2.761, 1.915, 15.281], [7.351, 4.472, 15.249], [4.457, 0.742, 12.451], [2.433, 1.491, 20.588], [2.436, 9.464, 20.787], [9.376, 1.399, 18.415], [0.952, 3.315, 15.008], [4.117, 3.738, 15.012], [0.685, 0.078, 21.074], [5.938, 1.488, 20.588], [5.686, 7.102, 18.467], [2.433, 6.742, 20.59], [7.696, 0.326, 19.022], [4.187, 5.326, 21.069], [4.319, 0.89, 15.392], [4.188, 6.693, 22.543], [9.213, 8.304, 17.472], [9.436, 9.462, 20.782], [4.187, 3.886, 22.596], [4.187, 0.775, 18.804], [5.937, 9.46, 20.781], [6.099, 1.459, 18.332], [9.445, 0.206, 16.754], [7.644, 5.878, 18.843], [0.686, 1.445, 22.548], [7.995, 2.801, 18.129], [9.594, 6.7, 18.494], [2.436, 2.74, 22.174], [0.662, 0.256, 18.955], [7.685, 9.136, 22.598], [0.683, 9.138, 22.599], [0.712, 8.259, 15.519], [0.03, 5.537, 14.589], [2.481, 6.777, 18.518], [2.435, 7.99, 22.175], [4.187, 9.135, 22.597], [0.687, 3.888, 22.601], [2.074, 1.095, 13.644], [7.687, 1.445, 22.547], [0.922, 8.006, 18.457], [4.186, 1.444, 22.542], [2.437, 4.212, 20.784], [9.436, 1.491, 20.591], [5.937, 7.988, 22.171], [9.436, 7.989, 22.171], [6.018, 3.909, 13.777], [8.484, 7.873, 14.911], [5.724, 5.845, 16.873], [3.953, 8.044, 18.381], [9.439, 5.199, 17.087], [4.911, 7.618, 12.474], [10.156, 7.306, 14.492], [5.981, 0.765, 14.976], [5.616, 3.294, 17.604], [6.869, 8.015, 13.285]]}, "structure_after_r2SCAN": {"cell_angstrom": [10.5, 10.5, 28.0], "elements": "Si Si Si Si O Si O O O O O O O O Si O Si O O O O Si Si O Si O Si Si O Si O Si O O Si O O Si Si O Si O O O Si O Si O O O O O O O O Si O O O Si O O O O O O Si O O O Si O O O O Hf Hf Hf O O Hf O Hf O Hf O O Hf O O Hf Hf O O Hf Hf O O Hf Hf O O O O Hf O O Hf O Hf O O Hf O O O O O O O Hf O O O O Hf Hf O O O O O Hf Hf O O O O O O O O Hf Hf Dy O O O O O Al Al O Dy", "tags": "1011010101001010100110011001000000101001000111001101111100101101010111101222222221111221111221211111112211122121212122121112112122111222121222221111111111", "positions_angstrom": [[8.208, 0.101, 11.288], [0.029, 0.477, 6.39], [5.305, 1.127, 11.157], [1.334, 1.088, 10.002], [0.359, 4.674, 5.751], [9.614, 2.693, 11.236], [9.82, 3.483, 7.773], [9.722, 3.658, 12.55], [0.684, 6.24, 7.961], [8.385, 9.146, 11.997], [0.181, 1.954, 5.739], [3.672, 9.9, 8.042], [9.907, 7.609, 10.173], [10.15, 7.222, 5.762], [4.468, 3.893, 9.704], [7.643, 7.976, 5.84], [10.271, 6.244, 9.322], [6.54, 6.491, 7.638], [8.519, 3.264, 5.47], [5.08, 0.121, 9.929], [2.454, 0.72, 11.052], [5.299, 6.483, 8.65], [2.772, 0.63, 7.441], [6.305, 2.213, 13.768], [9.236, 7.673, 11.682], [7.267, 3.893, 7.692], [9.726, 9.904, 8.911], [1.968, 5.183, 11.238], [4.418, 3.445, 8.141], [9.18, 8.419, 6.266], [9.658, 9.838, 5.591], [4.358, 3.107, 6.571], [4.987, 6.878, 5.559], [2.139, 1.494, 8.669], [0.325, 4.285, 13.593], [1.559, 10.446, 6.599], [6.807, 0.787, 11.571], [0.732, 6.16, 6.331], [6.57, 6.749, 6.05], [5.346, 8.03, 9.163], [3.713, 6.039, 6.222], [9.44, 8.628, 7.886], [3.912, 6.239, 7.826], [5.11, 2.719, 10.699], [4.349, 9.294, 9.376], [2.515, 6.621, 11.66], [8.556, 4.02, 8.647], [9.779, 0.637, 7.835], [9.248, 1.213, 11.798], [2.736, 9.151, 12.825], [2.232, 6.563, 5.829], [2.109, 5.78, 16.57], [5.383, 5.269, 9.749], [10.395, 7.663, 12.762], [8.547, 3.239, 10.1], [2.838, 0.24, 12.536], [7.074, 5.351, 5.399], [8.817, 5.601, 8.97], [8.026, 6.676, 11.975], [9.993, 3.36, 6.162], [0.611, 5.314, 10.363], [0.509, 2.4, 10.458], [3.708, 4.437, 5.874], [0.527, 10.166, 9.819], [3.584, 1.677, 6.482], [1.641, 4.439, 12.646], [7.146, 3.866, 6.068], [3.061, 4.296, 10.404], [3.3, 8.685, 10.418], [8.381, 10.217, 9.734], [3.381, 7.964, 11.887], [5.812, 2.971, 5.837], [0.162, 2.919, 17.823], [0.403, 6.906, 22.293], [7.406, 6.906, 22.286], [3.906, 0.287, 20.816], [5.655, 2.952, 21.916], [7.405, 0.289, 20.817], [5.655, 4.422, 20.523], [9.158, 6.951, 20.33], [9.154, 2.951, 21.923], [6.359, 8.674, 17.302], [2.012, 1.66, 18.206], [6.521, 9.801, 14.344], [0.304, 9.595, 16.874], [5.657, 6.95, 20.33], [9.156, 4.422, 20.532], [3.912, 4.692, 16.634], [1.695, 0.676, 16.486], [3.833, 5.64, 18.685], [7.617, 9.534, 16.102], [7.406, 5.537, 20.813], [7.401, 4.099, 22.343], [0.469, 5.643, 18.653], [0.406, 5.539, 20.819], [7.141, 4.723, 16.856], [2.532, 3.2, 17.027], [6.475, 0.841, 16.352], [0.482, 4.527, 16.634], [2.58, 2.037, 15.116], [6.997, 4.771, 14.939], [4.43, 0.703, 12.468], [2.152, 1.702, 20.334], [2.154, 9.675, 20.532], [9.103, 1.61, 18.15], [0.747, 3.344, 14.892], [3.871, 3.855, 14.801], [0.403, 0.289, 20.819], [5.657, 1.699, 20.333], [5.416, 7.299, 18.215], [2.152, 6.953, 20.335], [7.422, 0.546, 18.762], [3.905, 5.538, 20.814], [4.138, 1.003, 15.211], [3.907, 6.904, 22.289], [8.97, 8.582, 17.362], [9.154, 9.674, 20.527], [3.906, 4.097, 22.342], [3.923, 0.97, 18.565], [5.656, 9.671, 20.526], [5.82, 1.637, 18.034], [9.234, 0.412, 16.498], [7.366, 6.06, 18.587], [0.405, 1.657, 22.294], [7.754, 2.996, 17.756], [9.315, 6.901, 18.256], [2.155, 2.951, 21.919], [0.38, 0.45, 18.717], [7.404, 9.348, 22.344], [0.402, 9.349, 22.344], [0.555, 8.303, 15.484], [-0.104, 5.577, 14.497], [2.214, 6.985, 18.254], [2.154, 8.202, 21.92], [3.906, 9.346, 22.343], [0.406, 4.099, 22.346], [1.937, 1.128, 13.507], [7.406, 1.656, 22.293], [0.656, 8.207, 18.322], [3.904, 1.655, 22.288], [2.155, 4.424, 20.53], [9.155, 1.702, 20.336], [5.656, 8.2, 21.916], [9.154, 8.2, 21.916], [5.68, 4.047, 13.507], [8.356, 7.948, 14.844], [5.442, 6.049, 16.63], [3.685, 8.234, 18.078], [9.165, 5.424, 16.831], [4.816, 7.535, 12.451], [10.019, 7.37, 14.433], [5.77, 0.862, 14.678], [5.371, 3.498, 17.357], [6.78, 7.935, 13.248]]}, "notes_on_the_results": {"known_limit": "Where our DFT code holds a lanthanide's 4f shell in the core, it uses pslibrary's PAW files with an added f projector. That projector was set by agreement with VASP, so a repeat in VASP isn't wholly independent. "}, "run_times": ["melt and quench of 2 cells with the learned potential PET-MAD, 64 runs (154 atoms): 1,965 to 4,939 s each on 4 vCPUs (AMD EPYC, Intel Xeon).", "r²SCAN relaxation in our DFT code, 126 runs (154 atoms): 100 to 594 s each on 16 vCPUs (AMD EPYC, Intel Xeon).", "HSE06 single point in our DFT code, 4 runs (154 atoms): 413 to 609 s each on 16 vCPUs (AMD EPYC)."]}